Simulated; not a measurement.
{"formula": "PdTiTe2", "space_group": "P2_1/c", "property": "relaxed structure and formation energy", "method": {"name": "r²SCAN+rVV10", "program": "dft", "known_error": "On layered crystals in our tests, it missed measured formation enthalpies by 0.08 eV per atom and volumes by 1.9% on average. Its competing phases and elements may have used any of our builds. Put on one zero, their energies agreed within 0.13 meV per atom in nine of ten, but about one magnetic run in fifty ended in another state."}, "notes": ["A learned potential took the relaxation's first steps, and DFT finished it. No distortion of lower symmetry was looked for, except any that an order of spins or orbitals brings, so the crystal may be unstable against one.", "The values with spin–orbit coupling rest on a further run, with no atom moved. All the others leave it out.", "The hull is built from a list of measured and predicted phases of these elements, in the same method. Most of those were relaxed by a learned potential and then loosely by DFT, which in a few left the potential's cell as it was.", "In our tests the cohesive energies of 22 transition metals missed by 0.4 eV per atom on average, and a compound carries its elements' errors in proportion.", "A label such as Te1 counts that element's sites, in the structure's order.", "The formation energy is relative to fcc Pd (ferromagnetic in r²SCAN+rVV10, unlike the real metal; the moments lower that metal by about 10 meV per Pd atom), ω-Ti (lower in r²SCAN+rVV10 than its usual form) and trigonal Te.", "Our list of phases has no other structure of this formula, so none was compared."], "caution": "Some of these results are doubtful; see the notes after them.", "structure": {"cell": {"a": 8.205, "b": 6.527, "c": 8.272, "beta": 116.16}, "sites": [["Pd", "4e", 0.1135, 0.1562, 0.0633], ["Ti", "4e", 0.0322, 0.5316, 0.8146], ["Te", "4e", 0.2218, 0.7277, 0.1591], ["Te", "4e", 0.3182, 0.2343, 0.405]], "relaxed_in": "r²SCAN+rVV10", "before_relaxation": {"source": "a calculated one from the Open Quantum Materials Database", "space_group": "P2_1/c", "cell": {"a": 8.498, "b": 6.512, "c": 8.312, "beta": 116.03}, "sites": [["Pd", "4e", 0.1141, 0.1554, 0.0611], ["Ti", "4e", 0.0321, 0.5301, 0.8156], ["Te", "4e", 0.2149, 0.7274, 0.1571], ["Te", "4e", 0.3118, 0.2305, 0.4035]]}}, "values": {"formation_energy_eV_per_atom": -0.679, "energy_above_hull_meV_per_atom": 32, "cohesive_energy_eV_per_atom": 4.27, "band_gap_eV": 0.0, "states_at_fermi_level_per_eV_per_atom": 0.1, "unenhanced_sommerfeld_coefficient_mJ_per_K2_per_mol_of_atoms": 0.24, "density_g_per_cm3": 6.84, "volume_Å3_per_atom": 24.85, "magnetic_order": "none", "formation_energy_with_spin_orbit_eV_per_atom": -0.671, "band_gap_with_spin_orbit_eV": 0.0, "states_at_fermi_level_with_spin_orbit_per_eV_per_atom": 0.13, "dimensions_of_bonding": 2, "is_polar": false, "nearest_neighbours_Å": {"Pd–Te": 2.62, "Pd–Ti": 2.74}, "neighbours": {"Pd": "4 Te at 2.62 to 2.94 Å, 1 Pd at 2.65 Å and 4 Ti at 2.74 to 3.08 Å", "Ti": "4 Pd at 2.74 to 3.08 Å, 5 Te at 2.74 to 3.05 Å and 3 Ti (1 at 3.36 and 2 at 3.40 Å)", "Te1": "2 Pd at 2.66 and 2.94 Å and 3 Ti (1 at 2.77 and 2 at 2.88 Å)", "Te2": "2 Pd at 2.62 and 2.64 Å and 2 Ti at 2.74 and 3.05 Å"}, "lowest_mixture_of_other_formulas": [{"formula": "TiTe2", "space_group": "P-3m1", "share_of_atoms": 0.625, "formation_energy_eV_per_atom": -0.83, "structure_is_from": "the Materials Project"}, {"formula": "Pd3Te2", "space_group": "R32", "share_of_atoms": 0.208, "formation_energy_eV_per_atom": -0.389, "structure_is_from": "OQMD"}, {"formula": "TiPd3", "space_group": "P6_3/mmc", "share_of_atoms": 0.167, "formation_energy_eV_per_atom": -0.665, "structure_is_from": "the Materials Project"}], "energy_above_that_mixture_meV_per_atom": 32}, "notes_on_the_results": {"notes": ["The states at the Fermi level are averaged over about 0.1 eV. Its bands overlap so little that this average may be what gives it most of them, so they and the Sommerfeld coefficient are only rough.", "Through its 4 Te, Pd shares edges with 1 Pd and 4 Ti, and corners with 2 Pd (Pd–Te–Pd 110°) and 2 Ti. Through its 5 Te, Ti shares edges with 4 Pd and 3 Ti, and corners with 2 Pd and 2 Ti (Ti–Te–Ti 121°).", "The strongest bonds, judged by their lengths, form layers, and the shortest contact between those is Te–Te at 3.91 Å.", "No lower state came from starting with parallel spins. The first, coarse run had moments, which died in the relaxation.", "It has no gap, as the valence and conduction bands overlap, by at least 0.04 eV.", "With spin–orbit coupling it has no gap, as the valence and conduction bands overlap by at least 0.02 eV. Without it there is none, as they overlap by at least 0.04 eV. The two overlaps come from different k-points, so a change in them needn't all be the coupling's.", "Its bands, in r²SCAN+rVV10, touch or overlap only slightly, and that functional can close a real gap."]}, "run_times": {"relaxation_and_ground_state": ["The learned potential PET-MAD, first guess at the structure, which DFT may not use (16 atoms): 15 s on 4 vCPUs (Intel Xeon).", "r²SCAN+rVV10 single point, 4 runs (16 atoms): from 13 s (90 k-points, light settings) to 67 s (90 k-points, spin-polarised, light settings) on 4 vCPUs, summing to 2.3 min.", "r²SCAN+rVV10 relaxation, 2 runs (16 atoms): 24 s (240 k-points, 2 steps) and 68 s (90 k-points, spin-polarised, 9 steps) on 16 vCPUs (AMD EPYC).", "r²SCAN+rVV10 relaxation (16 atoms, 90 k-points, spin-polarised, 9 steps): 7 s on one H100 GPU.", "r²SCAN+rVV10 single point with band energies, 3 runs (16 atoms, 120 k-points): from 33 s (bands at 10 k-points) to 1.7 min (bands at 199 k-points) on 4 vCPUs, summing to 2.9 min.", "r²SCAN+rVV10 single point with density of states (16 atoms, 75 k-points, 600-point k-mesh for the density of states): 25 s on 16 vCPUs (AMD EPYC).", "r²SCAN+rVV10+SOC single point with density of states (16 atoms, 75 k-points, 600-point k-mesh for the density of states): 93 s on 16 vCPUs (AMD EPYC).", "r²SCAN+rVV10+SOC single point with band energies (16 atoms, 75 k-points, bands at 15 k-points): 4 s on one H100 GPU.", "Together these used 78 vCPU-minutes and 11 s of an H100."]}}